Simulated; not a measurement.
{"material": "amorphous Zr₀.₇Ta₀.₃O₂.₁₅ on SiGe₃", "family": "amorphous insulators on silicon, germanium and other cubic channels", "design": {"channel": "SiGe3", "host": "Zr", "guest": "Ta", "share": 0.3, "nitrogen": 0}, "what": "one periodic stack of amorphous Zr₀.₇Ta₀.₃O₂.₁₅ and SiGe₃(001), with two interfaces", "formula": "Ta12Zr28Ge64O102Si24", "method": "A stack is periodic, with two abrupt interfaces on SiGe₃(001), and has no native oxide, interlayer, hydrogen or fixed charge. The insulator has just enough extra anions to take the electrons of the faces' cut bonds. The channel is an unstrained, ordered cell of eight atoms, and not a random alloy. The insulator was melted and quenched between the faces by the learned potential PET-MAD, with every mass set to 25 u, under restraints that keep the channel whole, its back bonds free of anions, the anions apart and the film unpolarised. Then r²SCAN relaxed it for up to about eight steps at one k-point, with the channel's inner planes held, and lined up the two sides by the potentials at their atoms. The insulator's edges are medians over 6 cells of the glass alone, which PET-MAD quenched and r²SCAN relaxed. They are from PBE0 with 1/ε∞ of exact exchange, in one snapshot of PET-MAD's zero-point and 300 K vibrations. The channel's edges are HSE06's at r²SCAN's lattice, with the valence edge raised as spin–orbit coupling raises r²SCAN's. The code is our DFT code, but for the channel's lattice and spin–orbit shift and the glass's ε∞, which are VASP's.", "check_against_measurements": {"summary": "This method failed its check, against internal photoemission from one group on 12 channels and photoemission from seven groups on silicon. Between channels, a change in the insulator's conduction edge over the channel's valence edge was 0.68 eV off (root mean square), where 0.5 was allowed and predicting no change gives 0.70. A change of insulator was 0.69 eV off for electrons, against 0.64, and 0.87 for holes, against 0.92. Without silica, both were about twice as far off as predicting no change. Against internal photoemission, the conduction edges of insulators other than silica lay 0.5 eV too low on silicon, on average, and 0.5 eV too high on germanium. Barriers for holes were 0.7 eV too high on average, and Al₂O₃'s and HfO₂'s on silicon 0.9 to 2.3 eV too high. Nine of the alloy channels weren't compared, SiGe among them. The channel's gap, which the barrier for electrons subtracts, is unchecked, as are the density, the permittivity and the bonds.", "properties": {}}, "caveats": ["The potential feels no long-range field, and it sets where the ions near the interface end up, and so the interface's dipole. Melting eight pairs again in r²SCAN moved their mean barriers by up to 0.7 eV, and the standard errors leave that out.", "A stack has a gap if r²SCAN gives it over 0.3 eV at its one k-point. The others are averaged in, and the mean is unsound if they are the majority.", "By our own rule, a cell is partly crystallised if its cations' strongest Bragg peak is over half a perfect crystal's. Glassy ones have 0.15 to 0.4 of it, and some lie between.", "The hybrid's gaps of these glasses can miss those of real films by about 2 eV either way. Silica's is 9.9 eV against a measured 8.9 (Afanas'ev and Stesmans, 2000)."], "this_stack": {"electron_barrier_ev": 1.951, "hole_barrier_ev": 2.849, "r2scan_gap_at_one_k_point_ev": 1.255}, "mean_of_all_stacks": {"electron_barrier_ev": 1.738, "hole_barrier_ev": 3.062, "percent_with_a_gap": 90.0}, "partly_crystallised": false, "strongest_bragg_peak_of_the_cations": 0.28, "mean_atom_of_the_channel_faces": {"bonds_to_insulator_anions": 2.062, "bonds_to_insulator_cations": 0.0, "bonds_along_the_face": 0.0, "share_with_under_four_bonds": 0.0}, "largest_force_left_ev_angstrom": 0.103, "quench_ps": 14.1, "structure_from_learned_potential": {"lattice_angstrom": [[11.229, 0.0, 0.0], [0.0, 11.229, 0.0], [0.0, 0.0, 32.404]], "sites_fractional": [["Ge", 0.0328, 0.0112, 0.4351], ["Ge", 0.2337, 0.2368, 0.431], ["Ge", 0.986, 0.493, 0.4351], ["Ge", 0.2956, 0.7926, 0.4307], ["Ge", 0.499, 0.9994, 0.4204], ["Ge", 0.7161, 0.1901, 0.4332], ["Ge", 0.524, 0.5132, 0.4235], ["Ge", 0.7277, 0.7422, 0.4341], ["Ge", 0.3695, 0.1314, 0.3846], ["Ge", 0.3754, 0.63, 0.3873], ["Ge", 0.8755, 0.1051, 0.3907], ["Ge", 0.8766, 0.631, 0.3916], ["Si", 0.1202, 0.379, 0.3908], ["Si", 0.1402, 0.8824, 0.3886], ["Si", 0.6416, 0.3631, 0.3901], ["Si", 0.6287, 0.8713, 0.3844], ["Si", 0.2501, 0.0025, 0.3443], ["Si", 0.2467, 0.4988, 0.3481], ["Si", 0.7518, 0.9949, 0.3451], ["Si", 0.7539, 0.4997, 0.3483], ["Ge", 0.9966, 0.2484, 0.3488], ["Ge", 0.0057, 0.7556, 0.3488], ["Ge", 0.5048, 0.2569, 0.3463], ["Ge", 0.5013, 0.7499, 0.3441], ["Ge", 0.1264, 0.1236, 0.3032], ["Ge", 0.3736, 0.3764, 0.3032], ["Ge", 0.1264, 0.6236, 0.3032], ["Ge", 0.3736, 0.8764, 0.3032], ["Ge", 0.6264, 0.1236, 0.3032], ["Ge", 0.8736, 0.3764, 0.3032], ["Ge", 0.6264, 0.6236, 0.3032], ["Ge", 0.8736, 0.8764, 0.3032], ["Ge", 0.0014, 0.9986, 0.2589], ["Ge", 0.2486, 0.2514, 0.2589], ["Ge", 0.0014, 0.4986, 0.2589], ["Ge", 0.2486, 0.7514, 0.2589], ["Ge", 0.5014, 0.9986, 0.2589], ["Ge", 0.7486, 0.2514, 0.2589], ["Ge", 0.5014, 0.4986, 0.2589], ["Ge", 0.7486, 0.7514, 0.2589], ["Ge", 0.3736, 0.1236, 0.2156], ["Ge", 0.3736, 0.6236, 0.2156], ["Ge", 0.8736, 0.1236, 0.2156], ["Ge", 0.8736, 0.6236, 0.2156], ["Si", 0.1264, 0.3764, 0.2156], ["Si", 0.1264, 0.8764, 0.2156], ["Si", 0.6264, 0.3764, 0.2156], ["Si", 0.6264, 0.8764, 0.2156], ["Si", 0.2486, 0.9986, 0.1733], ["Si", 0.2486, 0.4986, 0.1733], ["Si", 0.7486, 0.9986, 0.1733], ["Si", 0.7486, 0.4986, 0.1733], ["Ge", 0.0014, 0.2514, 0.1733], ["Ge", 0.0014, 0.7514, 0.1733], ["Ge", 0.5014, 0.2514, 0.1733], ["Ge", 0.5014, 0.7514, 0.1733], ["Ge", 0.1264, 0.1236, 0.13], ["Ge", 0.3736, 0.3764, 0.13], ["Ge", 0.1264, 0.6236, 0.13], ["Ge", 0.3736, 0.8764, 0.13], ["Ge", 0.6264, 0.1236, 0.13], ["Ge", 0.8736, 0.3764, 0.13], ["Ge", 0.6264, 0.6236, 0.13], ["Ge", 0.8736, 0.8764, 0.13], ["Ge", 0.0004, 0.9998, 0.085], ["Ge", 0.2498, 0.2522, 0.0835], ["Ge", 0.999, 0.497, 0.0851], ["Ge", 0.2496, 0.754, 0.0851], ["Ge", 0.496, 0.0033, 0.0841], ["Ge", 0.7504, 0.2518, 0.0861], ["Ge", 0.495, 0.502, 0.085], ["Ge", 0.744, 0.7561, 0.0856], ["Ge", 0.3644, 0.1211, 0.0376], ["Ge", 0.3681, 0.6256, 0.0395], ["Ge", 0.8722, 0.1233, 0.0419], ["Ge", 0.8625, 0.6211, 0.0452], ["Si", 0.1246, 0.3761, 0.0406], ["Si", 0.1351, 0.8878, 0.0422], ["Si", 0.6216, 0.3753, 0.0459], ["Si", 0.6257, 0.883, 0.0417], ["Si", 0.2437, 0.0007, 0.9903], ["Si", 0.2204, 0.5211, 0.9992], ["Si", 0.7311, 0.0215, 0.9997], ["Si", 0.7324, 0.5015, 0.0043], ["Ge", 0.0234, 0.2223, 0.9982], ["Ge", 0.0129, 0.7399, 0.0102], ["Ge", 0.5222, 0.2314, 0.0006], ["Ge", 0.4774, 0.7811, 0.9993], ["O", 0.8543, 0.9386, 0.5523], ["Ta", 0.8397, 0.9594, 0.8109], ["O", 0.3787, 0.8303, 0.8615], ["O", 0.4929, 0.0394, 0.909], ["Ta", 0.8409, 0.3311, 0.5052], ["O", 0.82, 0.4083, 0.9814], ["Zr", 0.3886, 0.8972, 0.9175], ["O", 0.0633, 0.0009, 0.7003], ["O", 0.9846, 0.783, 0.9576], ["Zr", 0.1396, 0.6645, 0.5188], ["O", 0.1991, 0.7561, 0.819], ["Zr", 0.3641, 0.4311, 0.7034], ["O", 0.4783, 0.1692, 0.5378], ["O", 0.77, 0.5247, 0.6123], ["O", 0.9738, 0.7787, 0.6624], ["O", 0.2891, 0.2817, 0.4802], ["Ta", 0.5457, 0.0966, 0.5843], ["O", 0.9259, 0.8256, 0.7946], ["O", 0.0949, 0.3532, 0.8038], ["Zr", 0.287, 0.9312, 0.8076], ["O", 0.5468, 0.0909, 0.7149], ["Zr", 0.3219, 0.6456, 0.8681], ["O", 0.8053, 0.9346, 0.8666], ["O", 0.469, 0.4698, 0.4717], ["O", 0.1194, 0.1165, 0.5497], ["Ta", 0.4368, 0.4029, 0.8138], ["Zr", 0.0285, 0.9644, 0.5452], ["Zr", 0.0353, 0.4228, 0.7494], ["O", 0.7267, 0.2674, 0.6672], ["Zr", 0.1198, 0.3903, 0.6432], ["O", 0.5309, 0.9934, 0.6362], ["O", 0.1314, 0.1102, 0.9808], ["O", 0.4936, 0.8371, 0.6966], ["Zr", 0.842, 0.3477, 0.9238], ["O", 0.8194, 0.5011, 0.5252], ["Zr", 0.0328, 0.419, 0.8586], ["O", 0.498, 0.3114, 0.8713], ["O", 0.2079, 0.0631, 0.7692], ["O", 0.6896, 0.8167, 0.609], ["O", 0.4475, 0.251, 0.7931], ["O", 0.9953, 0.6428, 0.5612], ["Zr", 0.366, 0.3719, 0.9151], ["O", 0.7977, 0.1834, 0.4801], ["O", 0.1338, 0.2106, 0.6599], ["O", 0.6558, 0.6705, 0.5532], ["O", 0.3208, 0.3532, 0.5539], ["O", 0.6879, 0.2383, 0.7607], ["Zr", 0.6234, 0.6363, 0.916], ["O", 0.3129, 0.428, 0.8566], ["O", 0.0691, 0.2329, 0.8688], ["O", 0.8633, 0.3566, 0.8603], ["Zr", 0.7435, 0.4995, 0.842], ["Ta", 0.5813, 0.1758, 0.8925], ["O", 0.3329, 0.4434, 0.7656], ["O", 0.7078, 0.9793, 0.7792], ["O", 0.1924, 0.0488, 0.851], ["O", 0.3971, 0.6072, 0.8122], ["O", 0.335, 0.6192, 0.7095], ["Zr", 0.0852, 0.7363, 0.6137], ["Ta", 0.1722, 0.1331, 0.7083], ["O", 0.5152, 0.4673, 0.5507], ["Zr", 0.2742, 0.6373, 0.7689], ["O", 0.9913, 0.485, 0.9168], ["Zr", 0.7098, 0.8505, 0.5433], ["O", 0.655, 0.3523, 0.5022], ["O", 0.7381, 0.8046, 0.4828], ["O", 0.7593, 0.7594, 0.9251], ["O", 0.63, 0.1274, 0.8416], ["Ta", 0.4338, 0.1057, 0.6747], ["O", 0.8556, 0.3092, 0.5658], ["O", 0.0948, 0.3835, 0.5781], ["O", 0.6779, 0.6522, 0.8564], ["O", 0.1357, 0.5802, 0.8636], ["O", 0.05, 0.5573, 0.6308], ["O", 0.2559, 0.2381, 0.9182], ["O", 0.0082, 0.9449, 0.4824], ["O", 0.5889, 0.1032, 0.4491], ["O", 0.6741, 0.6929, 0.6721], ["O", 0.727, 0.2121, 0.9168], ["O", 0.2387, 0.728, 0.918], ["O", 0.5363, 0.4174, 0.7066], ["O", 0.1297, 0.1305, 0.4493], ["O", 0.441, 0.9894, 0.7951], ["Zr", 0.3281, 0.8034, 0.6915], ["O", 0.9926, 0.2397, 0.9437], ["Zr", 0.93, 0.4896, 0.5844], ["O", 0.244, 0.9969, 0.9368], ["O", 0.5745, 0.958, 0.552], ["Zr", 0.3694, 0.503, 0.5881], ["O", 0.497, 0.5979, 0.6194], ["O", 0.6454, 0.5842, 0.9774], ["O", 0.1527, 0.4317, 0.7039], ["O", 0.2443, 0.7345, 0.4762], ["O", 0.9214, 0.5465, 0.8244], ["O", 0.005, 0.003, 0.9111], ["O", 0.9439, 0.0869, 0.8045], ["Ta", 0.1222, 0.1224, 0.9119], ["O", 0.3041, 0.431, 0.6409], ["Zr", 0.1023, 0.1644, 0.8082], ["O", 0.3339, 0.2277, 0.7032], ["O", 0.5999, 0.4482, 0.8081], ["Zr", 0.6454, 0.872, 0.6683], ["O", 0.4471, 0.1923, 0.624], ["O", 0.0731, 0.2291, 0.7422], ["O", 0.2533, 0.6025, 0.5601], ["O", 0.0979, 0.5903, 0.7705], ["Zr", 0.027, 0.6965, 0.8211], ["O", 0.2676, 0.4742, 0.9554], ["O", 0.98, 0.7571, 0.8806], ["Ta", 0.6559, 0.6439, 0.6174], ["O", 0.0601, 0.5581, 0.4766], ["O", 0.7142, 0.4751, 0.9043], ["O", 0.798, 0.9452, 0.6852], ["O", 0.1143, 0.6207, 0.988], ["O", 0.0351, 0.9238, 0.6099], ["O", 0.6908, 0.1656, 0.5898], ["O", 0.5091, 0.7768, 0.944], ["Zr", 0.157, 0.2761, 0.5329], ["Zr", 0.7036, 0.3556, 0.7201], ["Zr", 0.6453, 0.5331, 0.5122], ["Zr", 0.454, 0.3274, 0.5129], ["O", 0.6274, 0.1154, 0.9877], ["O", 0.01, 0.316, 0.5017], ["O", 0.9365, 0.3559, 0.6376], ["O", 0.4077, 0.8958, 0.4483], ["O", 0.1303, 0.8196, 0.5505], ["O", 0.865, 0.4281, 0.7355], ["O", 0.6324, 0.6143, 0.4503], ["O", 0.24, 0.7602, 0.64], ["O", 0.3606, 0.8924, 0.9862], ["O", 0.8584, 0.4078, 0.4497], ["O", 0.4534, 0.5679, 0.9017], ["O", 0.8024, 0.9714, 0.9602], ["O", 0.3002, 0.0041, 0.6839], ["O", 0.4966, 0.283, 0.9493], ["Ta", 0.8253, 0.2355, 0.6222], ["Zr", 0.5697, 0.1096, 0.7804], ["Ta", 0.8745, 0.8738, 0.9176], ["O", 0.9041, 0.0983, 0.6328], ["Zr", 0.0773, 0.6521, 0.9211], ["Ta", 0.9531, 0.9438, 0.662], ["O", 0.2784, 0.8174, 0.751]]}, "structure_after_r2scan": {"lattice_angstrom": [[11.229, 0.0, 0.0], [0.0, 11.229, 0.0], [0.0, 0.0, 32.404]], "sites_fractional": [["Ge", 0.0328, 0.0139, 0.435], ["Ge", 0.2325, 0.2367, 0.4303], ["Ge", 0.9858, 0.4932, 0.4348], ["Ge", 0.2969, 0.7937, 0.4317], ["Ge", 0.4977, 0.0002, 0.4214], ["Ge", 0.7129, 0.1915, 0.4336], ["Ge", 0.5224, 0.5159, 0.4244], ["Ge", 0.7271, 0.7437, 0.4346], ["Ge", 0.3692, 0.1308, 0.3848], ["Ge", 0.3753, 0.6316, 0.3881], ["Ge", 0.8735, 0.1072, 0.3916], ["Ge", 0.8771, 0.6334, 0.3924], ["Si", 0.1204, 0.3795, 0.391], ["Si", 0.141, 0.8838, 0.3898], ["Si", 0.6387, 0.3655, 0.3915], ["Si", 0.6284, 0.8732, 0.3855], ["Si", 0.2499, 0.0022, 0.3442], ["Si", 0.247, 0.4995, 0.3477], ["Si", 0.7524, 0.9953, 0.3452], ["Si", 0.7538, 0.5004, 0.3485], ["Ge", 0.9969, 0.2484, 0.3486], ["Ge", 0.0066, 0.7567, 0.3485], ["Ge", 0.5052, 0.2572, 0.3462], ["Ge", 0.5021, 0.7507, 0.3442], ["Ge", 0.1264, 0.1236, 0.3032], ["Ge", 0.3736, 0.3764, 0.3032], ["Ge", 0.1264, 0.6236, 0.3032], ["Ge", 0.3736, 0.8764, 0.3032], ["Ge", 0.6264, 0.1236, 0.3032], ["Ge", 0.8736, 0.3764, 0.3032], ["Ge", 0.6264, 0.6236, 0.3032], ["Ge", 0.8736, 0.8764, 0.3032], ["Ge", 0.0014, 0.9986, 0.2589], ["Ge", 0.2486, 0.2514, 0.2589], ["Ge", 0.0014, 0.4986, 0.2589], ["Ge", 0.2486, 0.7514, 0.2589], ["Ge", 0.5014, 0.9986, 0.2589], ["Ge", 0.7486, 0.2514, 0.2589], ["Ge", 0.5014, 0.4986, 0.2589], ["Ge", 0.7486, 0.7514, 0.2589], ["Ge", 0.3736, 0.1236, 0.2156], ["Ge", 0.3736, 0.6236, 0.2156], ["Ge", 0.8736, 0.1236, 0.2156], ["Ge", 0.8736, 0.6236, 0.2156], ["Si", 0.1264, 0.3764, 0.2156], ["Si", 0.1264, 0.8764, 0.2156], ["Si", 0.6264, 0.3764, 0.2156], ["Si", 0.6264, 0.8764, 0.2156], ["Si", 0.2486, 0.9986, 0.1733], ["Si", 0.2486, 0.4986, 0.1733], ["Si", 0.7486, 0.9986, 0.1733], ["Si", 0.7486, 0.4986, 0.1733], ["Ge", 0.0014, 0.2514, 0.1733], ["Ge", 0.0014, 0.7514, 0.1733], ["Ge", 0.5014, 0.2514, 0.1733], ["Ge", 0.5014, 0.7514, 0.1733], ["Ge", 0.1264, 0.1236, 0.13], ["Ge", 0.3736, 0.3764, 0.13], ["Ge", 0.1264, 0.6236, 0.13], ["Ge", 0.3736, 0.8764, 0.13], ["Ge", 0.6264, 0.1236, 0.13], ["Ge", 0.8736, 0.3764, 0.13], ["Ge", 0.6264, 0.6236, 0.13], ["Ge", 0.8736, 0.8764, 0.13], ["Ge", 0.0011, 0.9986, 0.0855], ["Ge", 0.2507, 0.2501, 0.0844], ["Ge", 0.9995, 0.4959, 0.0857], ["Ge", 0.251, 0.7515, 0.0856], ["Ge", 0.4971, 0.0014, 0.0846], ["Ge", 0.7522, 0.2495, 0.0865], ["Ge", 0.4958, 0.5005, 0.0857], ["Ge", 0.746, 0.7532, 0.0865], ["Ge", 0.3645, 0.1182, 0.0381], ["Ge", 0.3691, 0.6221, 0.0397], ["Ge", 0.8731, 0.121, 0.0417], ["Ge", 0.862, 0.6179, 0.045], ["Si", 0.124, 0.3721, 0.0415], ["Si", 0.1347, 0.8838, 0.0428], ["Si", 0.6216, 0.3722, 0.0468], ["Si", 0.6271, 0.8789, 0.0427], ["Si", 0.2429, 0.9963, 0.992], ["Si", 0.2196, 0.5174, 0.001], ["Si", 0.7307, 0.017, 0.0009], ["Si", 0.7326, 0.4956, 0.0051], ["Ge", 0.0256, 0.2184, 0.9989], ["Ge", 0.013, 0.7361, 0.0117], ["Ge", 0.5228, 0.228, 0.0024], ["Ge", 0.4777, 0.7783, 0.0015], ["O", 0.8607, 0.9309, 0.5548], ["Ta", 0.8379, 0.954, 0.8122], ["O", 0.3778, 0.8213, 0.8636], ["O", 0.4903, 0.0337, 0.9127], ["Ta", 0.8382, 0.3341, 0.5052], ["O", 0.8199, 0.4014, 0.9826], ["Zr", 0.388, 0.8898, 0.9197], ["O", 0.0626, 0.997, 0.7005], ["O", 0.9832, 0.7773, 0.9591], ["Zr", 0.1406, 0.6612, 0.5185], ["O", 0.1992, 0.7483, 0.8192], ["Zr", 0.3652, 0.4088, 0.7042], ["O", 0.4766, 0.172, 0.5384], ["O", 0.7691, 0.5259, 0.6146], ["O", 0.9668, 0.7798, 0.6568], ["O", 0.2898, 0.2834, 0.4795], ["Ta", 0.5446, 0.1041, 0.5854], ["O", 0.9232, 0.8191, 0.7965], ["O", 0.0884, 0.3485, 0.805], ["Zr", 0.2857, 0.9232, 0.8082], ["O", 0.542, 0.1014, 0.7199], ["Zr", 0.3191, 0.6427, 0.8693], ["O", 0.805, 0.9304, 0.8681], ["O", 0.4678, 0.4776, 0.4734], ["O", 0.1225, 0.1187, 0.5492], ["Ta", 0.4322, 0.396, 0.816], ["Zr", 0.033, 0.9655, 0.5449], ["Zr", 0.0361, 0.4143, 0.7497], ["O", 0.738, 0.2555, 0.6719], ["Zr", 0.1191, 0.3869, 0.6432], ["O", 0.5837, 0.0141, 0.6397], ["O", 0.1315, 0.1046, 0.9823], ["O", 0.4853, 0.8803, 0.6884], ["Zr", 0.8416, 0.3405, 0.9251], ["O", 0.8143, 0.5027, 0.5267], ["Zr", 0.0345, 0.4141, 0.8603], ["O", 0.4938, 0.3055, 0.8734], ["O", 0.2049, 0.0509, 0.7718], ["O", 0.7027, 0.8127, 0.6111], ["O", 0.4424, 0.2435, 0.7956], ["O", 0.9954, 0.6394, 0.5613], ["Zr", 0.362, 0.366, 0.9166], ["O", 0.7948, 0.1861, 0.4807], ["O", 0.1287, 0.2066, 0.6611], ["O", 0.6506, 0.6721, 0.5553], ["O", 0.3187, 0.3566, 0.5531], ["O", 0.6923, 0.2323, 0.7675], ["Zr", 0.6223, 0.6291, 0.9167], ["O", 0.3054, 0.4172, 0.8583], ["O", 0.0707, 0.2282, 0.8696], ["O", 0.8654, 0.3504, 0.8623], ["Zr", 0.7426, 0.4912, 0.8431], ["Ta", 0.5773, 0.1714, 0.8963], ["O", 0.331, 0.4329, 0.7663], ["O", 0.7045, 0.9731, 0.7813], ["O", 0.1919, 0.0429, 0.8544], ["O", 0.3937, 0.5944, 0.8138], ["O", 0.3447, 0.6108, 0.7106], ["Zr", 0.0865, 0.7343, 0.612], ["Ta", 0.1783, 0.1275, 0.7078], ["O", 0.5128, 0.4679, 0.5515], ["Zr", 0.2751, 0.6258, 0.7691], ["O", 0.9905, 0.4807, 0.9186], ["Zr", 0.7132, 0.8496, 0.5447], ["O", 0.6519, 0.3563, 0.5021], ["O", 0.7376, 0.8024, 0.4843], ["O", 0.7586, 0.7522, 0.926], ["O", 0.6251, 0.1211, 0.8455], ["Ta", 0.4436, 0.0645, 0.677], ["O", 0.8585, 0.31, 0.566], ["O", 0.095, 0.3821, 0.5787], ["O", 0.6772, 0.644, 0.8573], ["O", 0.135, 0.5762, 0.8653], ["O", 0.05, 0.5546, 0.6312], ["O", 0.2543, 0.2308, 0.9212], ["O", 0.0077, 0.9479, 0.4826], ["O", 0.5843, 0.1076, 0.4502], ["O", 0.6588, 0.6931, 0.6744], ["O", 0.725, 0.2065, 0.9193], ["O", 0.2383, 0.7208, 0.9202], ["O", 0.5367, 0.4035, 0.709], ["O", 0.127, 0.1346, 0.4504], ["O", 0.4405, 0.981, 0.7975], ["Zr", 0.3321, 0.7899, 0.6921], ["O", 0.9921, 0.2348, 0.9448], ["Zr", 0.9292, 0.4872, 0.5852], ["O", 0.2434, 0.989, 0.9391], ["O", 0.5843, 0.9632, 0.5561], ["Zr", 0.3671, 0.5023, 0.589], ["O", 0.4935, 0.6001, 0.6198], ["O", 0.6446, 0.5762, 0.9779], ["O", 0.1538, 0.4267, 0.7041], ["O", 0.248, 0.7337, 0.4777], ["O", 0.9207, 0.5427, 0.8273], ["O", 0.0042, 0.9971, 0.9133], ["O", 0.9442, 0.0802, 0.8064], ["Ta", 0.1238, 0.1139, 0.9112], ["O", 0.3066, 0.4229, 0.6417], ["Zr", 0.1015, 0.159, 0.8087], ["O", 0.3359, 0.2114, 0.7027], ["O", 0.5947, 0.4407, 0.8106], ["Zr", 0.6634, 0.8725, 0.6694], ["O", 0.4201, 0.1474, 0.6245], ["O", 0.0823, 0.2233, 0.7443], ["O", 0.2482, 0.6055, 0.5639], ["O", 0.0981, 0.5816, 0.7719], ["Zr", 0.0256, 0.6904, 0.822], ["O", 0.2666, 0.4698, 0.9572], ["O", 0.9804, 0.7531, 0.8819], ["Ta", 0.6537, 0.6431, 0.6186], ["O", 0.0611, 0.5553, 0.4768], ["O", 0.7114, 0.4669, 0.905], ["O", 0.8106, 0.9451, 0.6878], ["O", 0.113, 0.6159, 0.9898], ["O", 0.0553, 0.93, 0.6099], ["O", 0.6729, 0.2034, 0.5922], ["O", 0.5081, 0.7696, 0.9464], ["Zr", 0.156, 0.2778, 0.5317], ["Zr", 0.7039, 0.3424, 0.7241], ["Zr", 0.641, 0.5363, 0.5127], ["Zr", 0.4532, 0.3293, 0.5123], ["O", 0.6263, 0.1109, 0.9895], ["O", 0.0079, 0.3191, 0.5021], ["O", 0.935, 0.3543, 0.6383], ["O", 0.4085, 0.8965, 0.4501], ["O", 0.1285, 0.8167, 0.5497], ["O", 0.8639, 0.4187, 0.7383], ["O", 0.6327, 0.6156, 0.4505], ["O", 0.2365, 0.7547, 0.6434], ["O", 0.3619, 0.8892, 0.9881], ["O", 0.8571, 0.411, 0.4506], ["O", 0.4507, 0.5623, 0.902], ["O", 0.8, 0.9652, 0.9611], ["O", 0.2916, 0.9901, 0.6882], ["O", 0.4952, 0.2769, 0.9508], ["Ta", 0.8217, 0.2357, 0.6226], ["Zr", 0.5677, 0.1064, 0.7842], ["Ta", 0.8736, 0.8672, 0.9185], ["O", 0.8957, 0.0922, 0.6284], ["Zr", 0.0759, 0.6466, 0.9228], ["Ta", 0.9608, 0.9473, 0.6592], ["O", 0.287, 0.8062, 0.7517]]}, "definitions": "The barrier for holes is the channel's valence edge less the insulator's, and that for electrons is the insulator's conduction edge less the channel's. By our own rule, the glass's valence edge passes over one filled level for every 20 anions, which in oxides usually puts it 0.2 to 0.7 eV under the highest, and with nitrogen can put it further. Its conduction edge passes over up to as many empty levels that are spread over fewer than ten atoms.", "run_times": ["r²SCAN and HSE06 on the channel's crystal in our DFT code (8 atoms): 227 s on 16 vCPUs (AMD EPYC).", "melt, quench and vibrations of the glass with PET-MAD, 6 runs (104 atoms): 2,234 to 3,612 s each on 4 vCPUs (AMD EPYC).", "r²SCAN relaxation of the glass in our DFT code, 6 runs (104 atoms): 154 to 640 s each on 16 vCPUs (AMD EPYC, Intel Xeon).", "levels of the glass in our DFT code, once with HSE06 and twice with dielectric-dependent PBE0, 6 runs (104 atoms): 223 to 588 s each on 16 vCPUs (AMD EPYC, Intel Xeon).", "melt and quench of the insulator on the channel with PET-MAD, 10 runs (230 atoms): 1,165 to 2,558 s each on 16 vCPUs (AMD EPYC).", "r²SCAN relaxation of the stack in our DFT code, 10 runs (230 atoms): 184 to 433 s each on 16 vCPUs (AMD EPYC)."]}